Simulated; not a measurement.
{"title": "First ligand exchange, on hydroxylated α-Al₂O₃(1-102), with 4.1 terminal OH and 4.1 bridging OH per nm²: HfCl₄ binds at O–H and loses Cl as HCl", "sort": "first ligand exchange", "process": "Steps of this sort occur in a precursor's half-cycle of atomic layer deposition. These molecules and this surface are one of many combinations that were calculated for comparison, and need not be a working process.", "equation": "O–H* + HfCl₄ → O–HfCl₃* + HCl", "notation": "A star marks what is bound to the surface.", "surface": "hydroxylated α-Al₂O₃(1-102), with 4.1 terminal OH and 4.1 bridging OH per nm²", "molecules": ["HfCl₄, hafnium tetrachloride", "HCl, hydrogen chloride"], "series": [{"series": "on several surfaces: HfCl₄ binds at X–H and loses Cl as HCl", "what_changes": "the surface", "here": "hydroxylated α-Al₂O₃(1-102), with 4.1 terminal OH and 4.1 bridging OH per nm²"}, {"series": "on hydroxylated α-Al₂O₃(1-102), with 4.1 terminal OH and 4.1 bridging OH per nm²: MCl₄ binds at O–H and loses Cl as HCl", "what_changes": "the central atom M", "here": "Hf"}, {"series": "on hydroxylated α-Al₂O₃(1-102), with 4.1 terminal OH and 4.1 bridging OH per nm²: HfL₄ binds at O–H and loses L as HL", "what_changes": "the ligand L", "here": "Cl"}], "method": {"slab": "The slab was cut from the bulk crystal, with 3 layers of five planes, of which the lowest is held. Water was split on it, at places that were sought with the learned potential PET-MAD and ranked in r²SCAN+rVV10. Its back has the same ending, which is held too. The cell has r²SCAN+rVV10's own lattice constants. For this record DFT relaxed all but the 65 held atoms of the slab's 180 (Al₆₀H₂₀O₁₀₀), in a periodic cell of 10.80 by 11.29 Å at 87° (1.22 nm²) that is 27.5 Å high.", "dft": "Plane-wave PAW DFT in our DFT code, with a cutoff of 540 eV (around which the plane waves fade out), the Γ point alone, Gaussian smearing of 0.01 eV and a dipole correction. Each gas is one molecule in a box, at the same cutoff. Structures were converged on r²SCAN+rVV10's own forces, to 0.03 eV/Å unless a doubt says otherwise, by our optimiser, in which a learned potential only chooses the next point. Each energy is then a single point with a search for lower electronic states, magnetic ones included. The values in HSE06-D3(BJ), rev-vdW-DF2, RPBE and ωB97M-V are such single points on r²SCAN+rVV10's structures, and not those methods' own minima or saddles. RPBE has no dispersion term, so can put a state that dispersion binds, as it does a large adsorbed molecule, far too high.", "search": "Paths were searched with the potential PET-MAD (PET-MAD-S 1.6, learned from r²SCAN without spin), with D3(BJ) added. From 28 choices of reacting atoms it relaxed 261 poses with the bonds half made, tried to climb from 56 of them to saddles, and drove the bonds from 20 other starts, and found 8 paths, repeats included. The choices were of these sorts: at an OH bonded to one Al, with that group's own hydrogen; at an OH bonded to three Al, with that group's own hydrogen; at an OH bonded to three Al, with the proton of a neighbour, an OH bonded to one Al; at an OH bonded to one Al, with the proton of a neighbour, an OH bonded to three Al; at an OH bonded to three Al, with that group's own hydrogen, from a start that also touches an OH bonded to one Al; at an OH bonded to one Al, with that group's own hydrogen, from a start that also touches an OH bonded to three Al; at an OH bonded to three Al, with that group's own hydrogen, from a start that also touches an O atom bonded to three Al. A second learned potential made 161 further searches for saddles and relaxed 200 poses of the adsorbed gas. The path that is given began as the second potential's proposal. 2 of the lowest paths were then tried in DFT. The record gives one that runs downhill from the gas if there is one, and otherwise the lowest, preferring those without side reactions. Each saddle has a negative curvature in DFT, and was followed down on both sides. A lower path, or another reaction altogether, may exist. Any barrier between the gas and the path's start wasn't searched for in DFT.", "zero_point_terms": "They are harmonic, from the vibrations of 12 atoms at and around the reacting bonds, with all the others held. Each is for r²SCAN+rVV10's own states, and needn't suit a method whose value is between others. ", "warnings": "The optimiser's points go through the program's interface for dynamics, which can warn of a trajectory's energy whenever the search jumps to an unrelated structure. A real change of electronic state at a given structure shows against its single point, and is then listed as a doubt."}, "known_errors": ["This sort of step missed our check against measurements. Against 4 measured apparent activation energies, of silanes with silica's OH and of water with Al–CH₃, with zero-point terms added, r²SCAN+rVV10 was off by 0.27 eV on average (31% of their mean size), and too low in 2. On the same structures the error was 0.26 eV (30%) in HSE06-D3(BJ), 0.28 eV (33%) in rev-vdW-DF2, 0.48 eV (56%) in RPBE. Of 5 differences over 0.3 eV between those cases, r²SCAN+rVV10 had the right sign in 3, and was off by 0.45 eV (55%) on average. One reference was measured in supercritical CO₂, and one is our slope through two measured rates. No barrier of a metal precursor, or on a nitride, was checked. As a rough test of energies, one molecule's ligand exchanges in r²SCAN+rVV10 released this share of a whole cycle's measured heat, which includes the film's condensation: 72% for Al₂O₃.", "In 97 random steps of this kind, searched with one potential, a second search with twice the tries found a path more than 0.1 eV lower, or one with no barrier, in 16, where barriers averaged 0.9 eV. Three slower ones hadn't ended, and neither search can find a mechanism that wasn't among its routes.", "On our structures, mostly of non-metals, VASP's single points repeated 133 of r²SCAN+rVV10's barriers to 0.008 eV on average (1% of their mean size), and 159 reaction energies to 0.012 eV (1%). A finer k-mesh moved such values by under 0.01 eV on average (under 1%), and by 0.17 eV at most.", "Energies are electronic ones, extrapolated to no smearing, with no zero-point, thermal or entropy terms and no spin–orbit coupling. They hold for this slab and coverage, and the slab's size wasn't varied for this case."], "reacting_bonds": {"site_and_mechanism": "at an OH bonded to three Al, with the proton of a neighbour, an OH bonded to one Al", "bonds_to_form": ["H177–Cl183", "Hf181–O165"], "bonds_to_break": ["O172–H177"], "pairs_that_the_search_drew_together": ["H168–O172"], "bonds_free_to_break_or_stay": ["Hf181–Cl183", "O165–H168"]}, "outcome": "Three saddles were found on the path. The path's largest rise is from intermediate 2 to the products apart.", "values": [{"quantity": "barrier", "definition": "The energy of saddle 3 less that of intermediate 2. It's the path's largest rise from a minimum to a later saddle.", "eV": {"r²SCAN+rVV10": 1.7, "HSE06-D3(BJ)": 1.76, "rev-vdW-DF2": 1.53, "RPBE": 1.25, "ωB97M-V": 1.81}, "agreement": "The slab's 4 methods with dispersion span 0.28 eV, or 16% of r²SCAN+rVV10's value.", "zero_point_term_to_add_eV": {"r²SCAN+rVV10": -0.13}}, {"quantity": "saddle's energy from the gas", "definition": "The energy of saddle 3 less that of the reactants apart. It's negative where the saddle lies below the gas's level. In HSE06-D3(BJ), rev-vdW-DF2 and RPBE, another of the path's saddles or minima gives a larger value, which is the one given.", "eV": {"r²SCAN+rVV10": -2.09, "HSE06-D3(BJ)": -2.3, "rev-vdW-DF2": -1.63, "RPBE": 0.28, "ωB97M-V": -2.17}, "agreement": "The slab's 4 methods with dispersion agree on the sign, and span 0.67 eV, or 32% of r²SCAN+rVV10's value. RPBE, without dispersion, has the opposite sign to r²SCAN+rVV10.", "zero_point_term_to_add_eV": {"r²SCAN+rVV10": -0.06}}, {"quantity": "reverse barrier, out of an earlier well", "definition": "The energy of saddle 1 less that of intermediate 2. It's the largest such rise on the way back from the path's end. Intermediate 2 comes before the step's own change is complete, and from the path's end back to it the largest rise is only 0.19 eV in r²SCAN+rVV10.", "eV": {"r²SCAN+rVV10": 1.69, "HSE06-D3(BJ)": 1.8, "rev-vdW-DF2": 1.55, "RPBE": 1.42, "ωB97M-V": 1.73}, "agreement": "The slab's 4 methods with dispersion span 0.25 eV, or 15% of r²SCAN+rVV10's value.", "zero_point_term_to_add_eV": {"r²SCAN+rVV10": -0.14}}, {"quantity": "largest rise", "definition": "Each method's own largest rise from one state to a later one, between the reactants and the products, among the states that it calculated. In r²SCAN+rVV10 it's from intermediate 2 to the products apart.", "eV": {"r²SCAN+rVV10": 1.89, "HSE06-D3(BJ)": 1.93, "rev-vdW-DF2": 1.6, "RPBE": 1.25, "ωB97M-V": 1.96}, "agreement": "The slab's 4 methods with dispersion span 0.36 eV, or 19% of r²SCAN+rVV10's value.", "zero_point_term_to_add_eV": {"r²SCAN+rVV10": -0.17}}, {"quantity": "adsorption energy", "definition": "The energy of the path's start less that of the reactants apart. It's negative where the gas binds. The value includes a change of the surface's own, in which Al155–O175 parted. Only places near the reacting sites were searched.", "eV": {"r²SCAN+rVV10": -3.04, "HSE06-D3(BJ)": -3.28, "rev-vdW-DF2": -2.52, "RPBE": -0.65, "ωB97M-V": -3.19}, "agreement": "The slab's 4 methods with dispersion agree on the sign, and span 0.76 eV, or 25% of r²SCAN+rVV10's value. RPBE, without dispersion, has the same sign as r²SCAN+rVV10.", "zero_point_term_to_add_eV": {"r²SCAN+rVV10": 0.06}}, {"quantity": "reaction energy", "definition": "The energy of the products apart less that of the reactants apart. It's negative where the step releases energy. The surface after was relaxed from this path's end, and may not be in its lowest form.", "eV": {"r²SCAN+rVV10": -1.9, "HSE06-D3(BJ)": -2.17, "rev-vdW-DF2": -1.58, "RPBE": -0.37, "ωB97M-V": -2.03}, "agreement": "The slab's 4 methods with dispersion agree on the sign, and span 0.59 eV, or 31% of r²SCAN+rVV10's value. RPBE, without dispersion, has the same sign as r²SCAN+rVV10.", "zero_point_term_to_add_eV": {"r²SCAN+rVV10": -0.1}}, {"quantity": "reaction energy to the lowest product found", "definition": "The same equation's energy, to the lowest product of a separate search over sites and conformers, which a learned potential proposed and DFT relaxed. No path to that product was calculated. This case's series take this value. Its route or site, before it relaxed: at an OH bonded to three Al, with the proton of a neighbour, an OH bonded to one Al. In it O165 is bonded to Al154, Al150, Al128 and Hf181; H168 is bonded to O175; O175 is bonded to H168, Al155 and Hf181; Hf181 is bonded to O165, O175, O172, Cl185, Cl182 and Cl184. It's the lower of the two in r²SCAN+rVV10, but in RPBE the product of the plain reaction energy lies lower.", "eV": {"r²SCAN+rVV10": -2.06, "HSE06-D3(BJ)": -2.31, "rev-vdW-DF2": -1.59, "RPBE": -0.25, "ωB97M-V": -2.29}, "agreement": "The slab's 4 methods with dispersion agree on the sign, and span 0.72 eV, or 35% of r²SCAN+rVV10's value. RPBE, without dispersion, has the same sign as r²SCAN+rVV10."}, {"quantity": "reaction energy before anything leaves", "definition": "The energy of the path's end less that of the reactants apart.", "eV": {"r²SCAN+rVV10": -2.27, "HSE06-D3(BJ)": -2.52, "rev-vdW-DF2": -1.84, "RPBE": -0.08, "ωB97M-V": -2.33}, "agreement": "The slab's 4 methods with dispersion agree on the sign, and span 0.68 eV, or 30% of r²SCAN+rVV10's value. RPBE, without dispersion, has the same sign as r²SCAN+rVV10.", "zero_point_term_to_add_eV": {"r²SCAN+rVV10": -0.05}}, {"quantity": "desorption energy of what leaves", "definition": "The energy of the products apart less that of the path's end. It includes the surface's relaxation afterwards, and no barrier to it was searched for.", "eV": {"r²SCAN+rVV10": 0.37, "HSE06-D3(BJ)": 0.35, "rev-vdW-DF2": 0.26, "RPBE": -0.29, "ωB97M-V": 0.3}, "agreement": "The slab's 4 methods with dispersion agree on the sign, and span 0.11 eV, or 30% of r²SCAN+rVV10's value. RPBE, without dispersion, has the opposite sign to r²SCAN+rVV10.", "zero_point_term_to_add_eV": {"r²SCAN+rVV10": -0.05}}], "rate_constants": {"about": "log₁₀ of rates in s⁻¹ over one saddle at one site, by harmonic transition-state theory. Each takes its method's energies, and r²SCAN+rVV10's quantum vibrations of the atoms that the zero-point terms cover, with those under 50 cm⁻¹ raised to that. The spread is that of the methods with dispersion. It isn't the whole error, since tunnelling, other paths, anharmonic motion and the other atoms' entropy are left out. None is given where a barrier is too low for the theory, or from a molecule that the method binds by under 3kT. They haven't been checked against measurements, and aren't rates of growth or etching.", "tables": [{"of": "From intermediate 2 over saddle 3. The products lie above this saddle, so the whole step can be far slower.", "rates": [{"celsius": 100, "log10_per_second": {"r²SCAN+rVV10": -7.7, "HSE06-D3(BJ)": -8.5, "rev-vdW-DF2": -5.4, "RPBE": -1.6, "ωB97M-V": -9.2}, "spread_in_decades": 3.8}, {"celsius": 200, "log10_per_second": {"r²SCAN+rVV10": -3.1, "HSE06-D3(BJ)": -3.7, "rev-vdW-DF2": -1.3, "RPBE": 1.7, "ωB97M-V": -4.3}, "spread_in_decades": 3.0}, {"celsius": 300, "log10_per_second": {"r²SCAN+rVV10": -0.1, "HSE06-D3(BJ)": -0.6, "rev-vdW-DF2": 1.4, "RPBE": 3.9, "ωB97M-V": -1.1}, "spread_in_decades": 2.5}, {"celsius": 400, "log10_per_second": {"r²SCAN+rVV10": 2.0, "HSE06-D3(BJ)": 1.5, "rev-vdW-DF2": 3.3, "RPBE": 5.4, "ωB97M-V": 1.2}, "spread_in_decades": 2.1}]}, {"of": "Backwards from intermediate 2 over saddle 1. ", "rates": [{"celsius": 100, "log10_per_second": {"r²SCAN+rVV10": -8.0, "HSE06-D3(BJ)": -9.6, "rev-vdW-DF2": -6.2, "RPBE": -4.4, "ωB97M-V": -8.5}, "spread_in_decades": 3.4}, {"celsius": 200, "log10_per_second": {"r²SCAN+rVV10": -3.5, "HSE06-D3(BJ)": -4.8, "rev-vdW-DF2": -2.1, "RPBE": -0.7, "ωB97M-V": -3.9}, "spread_in_decades": 2.7}, {"celsius": 300, "log10_per_second": {"r²SCAN+rVV10": -0.6, "HSE06-D3(BJ)": -1.6, "rev-vdW-DF2": 0.6, "RPBE": 1.8, "ωB97M-V": -0.9}, "spread_in_decades": 2.2}, {"celsius": 400, "log10_per_second": {"r²SCAN+rVV10": 1.5, "HSE06-D3(BJ)": 0.6, "rev-vdW-DF2": 2.5, "RPBE": 3.5, "ωB97M-V": 1.2}, "spread_in_decades": 1.9}]}]}, "states": {"about": "All of these are r²SCAN+rVV10's, unless a key names another method. An atom's number is its place in the cell, and a bonded neighbour is any atom within about 1.3 times the sum of the covalent radii, which at a saddle can be a mere contact. Energies count from the surface before the step, with any arriving gas far away. An imaginary wavenumber is from DFT's curvature along a direction that the optimiser's model gave, so its size is a lower limit. Stiff vibrations are the harmonic ones above 1300 cm⁻¹, of the atoms around the reacting bonds alone. A slab's gap and edges are those of the whole thin slab at its k-points, surface states and underside included, so they aren't the material's own. Where a molecule has no bound empty level, its LUMO is a state of its box. The dipole is the whole cell's, and is positive where its positive end is on top.", "in_order": [{"state": "the surface before the step", "is": "a minimum", "lengths_Å": {"O172–H177": 0.96, "H168–O172": 3.31, "O165–H168": 1.01}, "stiff_vibrations_per_cm": [2908, 3887], "bonded_neighbours_Å": {"O165": "H168 1.01, Al154 1.90, Al150 1.93, Al128 2.06", "H168": "O165 1.01", "O172": "H177 0.96, Al154 1.79", "H177": "O172 0.96"}, "bader_charges_e": {"O165": -1.56, "H168": 0.65, "O172": -1.4, "H177": 0.57}, "gap_eV": {"r²SCAN+rVV10": 5.21, "HSE06-D3(BJ)": 6.19}, "band_edges_from_the_vacuum_eV": {"r²SCAN+rVV10": {"highest_filled": -6.54, "lowest_empty": -1.32}, "HSE06-D3(BJ)": {"highest_filled": -7.36, "lowest_empty": -1.16}}, "dipole_e_Å": 0.0}, {"state": "the arriving gas", "is": "a molecule of HfCl₄", "lengths_Å": {"Hf181–Cl183": 2.3}, "bonded_neighbours_Å": {"Hf181": "Cl183 2.30, Cl182 2.30, Cl184 2.30, Cl185 2.30", "Cl183": "Hf181 2.30"}, "bader_charges_e": {"Hf181": 2.39, "Cl183": -0.6}, "homo_lumo_gap_eV": {"r²SCAN+rVV10": 5.88, "HSE06-D3(BJ)": 6.82}}, {"state": "the path's start", "is": "a minimum", "energy_eV": -3.04, "lengths_Å": {"H177–Cl183": 2.84, "Hf181–O165": 3.61, "O172–H177": 0.96, "H168–O172": 3.18, "Hf181–Cl183": 2.53, "O165–H168": 0.97}, "stiff_vibrations_per_cm": [3727, 3780], "bonded_neighbours_Å": {"O165": "H168 0.97, Al154 1.92, Al150 2.01, Al128 2.07", "H168": "O165 0.97", "O172": "H177 0.96, Al154 1.78", "H177": "O172 0.96", "Hf181": "O158 2.10, O174 2.12, Cl185 2.35, Cl184 2.40, Cl183 2.53, Cl182 2.63", "Cl183": "Al148 2.35, Hf181 2.53"}, "bader_charges_e": {"O165": -1.5, "H168": 0.61, "O172": -1.42, "H177": 0.6, "Hf181": 2.56, "Cl183": -0.74, "sum over the atoms from the gas": -0.23}, "gap_eV": {"r²SCAN+rVV10": 4.51, "HSE06-D3(BJ)": 5.72}, "dipole_e_Å": -0.89, "other_bonds_since_the_reactants": "Al148–Cl183, Al149–O175, Al150–Cl182, O158–Hf181 and O174–Hf181 formed, and Al155–O175 parted"}, {"state": "saddle 1", "is": "a saddle", "energy_eV": -2.1, "lengths_Å": {"H177–Cl183": 3.31, "Hf181–O165": 3.54, "O172–H177": 0.97, "H168–O172": 2.87, "Hf181–Cl183": 2.5, "O165–H168": 1.29}, "angles_deg": {"O172–H177–Cl183": 57, "Hf181–Cl183–H177": 54, "Cl183–Hf181–O165": 112, "H168–O165–Hf181": 102}, "imaginary_wavenumber_per_cm": 1013, "stiff_vibrations_per_cm": [1373, 1585, 3747], "bonded_neighbours_Å": {"O165": "Al154 1.86, Al128 1.87, Al150 1.91", "H168": "O175 1.23", "O172": "H177 0.97, Al154 1.83, Hf181 2.39", "H177": "O172 0.97", "Hf181": "O158 2.14, O174 2.30, O172 2.39, Cl184 2.41, Cl185 2.44, Cl183 2.50, Cl182 2.67", "Cl183": "Al148 2.39, Hf181 2.50"}, "bader_charges_e": {"O165": -1.62, "H168": 0.63, "O172": -1.41, "H177": 0.6, "Hf181": 2.59, "Cl183": -0.73}, "gap_eV": {"r²SCAN+rVV10": 4.44, "HSE06-D3(BJ)": 5.45}, "dipole_e_Å": -0.96, "other_bonds_since_the_reactants": "Al148–Cl183, Al149–O175, Al150–Cl182, O158–Hf181, H168–O175 and O174–Hf181 formed, and Al155–O175 parted"}, {"state": "intermediate 1", "is": "a minimum", "energy_eV": -2.85, "lengths_Å": {"H177–Cl183": 3.24, "Hf181–O165": 3.5, "O172–H177": 0.96, "H168–O172": 4.2, "Hf181–Cl183": 2.51, "O165–H168": 3.51}, "other_bonds_since_the_reactants": "Al148–Cl183, Al149–O175, Al150–Cl182, O158–Hf181, H168–O175, O172–Hf181 and O174–Hf181 formed, and Al155–O175 parted"}, {"state": "saddle 2", "is": "a saddle", "energy_eV": -2.69, "lengths_Å": {"H177–Cl183": 3.34, "Hf181–O165": 3.17, "O172–H177": 0.97, "H168–O172": 4.05, "Hf181–Cl183": 2.47, "O165–H168": 3.35}, "angles_deg": {"O172–H177–Cl183": 53, "Hf181–Cl183–H177": 52, "Cl183–Hf181–O165": 118, "H168–O165–Hf181": 98}, "imaginary_wavenumber_per_cm": 64, "stiff_vibrations_per_cm": [3666, 3733], "bonded_neighbours_Å": {"O165": "Al154 1.78, Al150 1.82, Al128 1.83", "H168": "O175 0.97", "O172": "H177 0.97, Al154 1.82, Hf181 2.28", "H177": "O172 0.97", "Hf181": "O158 2.13, O172 2.28, Cl185 2.39, Cl184 2.43, Cl183 2.47, Cl182 2.64", "Cl183": "Al148 2.44, Hf181 2.47"}, "bader_charges_e": {"O165": -1.71, "H168": 0.62, "O172": -1.41, "H177": 0.61, "Hf181": 2.59, "Cl183": -0.72}, "gap_eV": {"r²SCAN+rVV10": 4.48, "HSE06-D3(BJ)": 5.52}, "dipole_e_Å": -0.84, "other_bonds_since_the_reactants": "Al148–Cl183, Al149–O175, Al150–Cl182, O158–Hf181 and H168–O175 formed, and Al155–O175 parted"}, {"state": "intermediate 2", "is": "a minimum", "energy_eV": -3.79, "lengths_Å": {"H177–Cl183": 3.54, "Hf181–O165": 2.19, "O172–H177": 0.97, "H168–O172": 4.0, "Hf181–Cl183": 2.6, "O165–H168": 3.77}, "stiff_vibrations_per_cm": [3644, 3726], "bonded_neighbours_Å": {"O165": "Al154 1.85, Al150 1.92, Al128 2.08, Hf181 2.19", "H168": "O175 0.97", "O172": "H177 0.97, Al154 1.85, Hf181 2.18", "H177": "O172 0.97", "Hf181": "O172 2.18, O165 2.19, O158 2.23, Cl185 2.43, Cl184 2.45, Cl183 2.60, Cl182 2.61", "Cl183": "Al148 2.30, Hf181 2.60"}, "bader_charges_e": {"O165": -1.62, "H168": 0.63, "O172": -1.39, "H177": 0.61, "Hf181": 2.59, "Cl183": -0.76}, "gap_eV": {"r²SCAN+rVV10": 4.63, "HSE06-D3(BJ)": 5.68}, "dipole_e_Å": -0.82, "other_bonds_since_the_reactants": "Al148–Cl183, Al149–O175, Al150–Cl182, O158–Hf181, H168–O175 and O172–Hf181 formed, and Al155–O175 parted"}, {"state": "saddle 3", "is": "a saddle", "energy_eV": -2.09, "lengths_Å": {"H177–Cl183": 1.3, "Hf181–O165": 2.09, "O172–H177": 2.08, "H168–O172": 4.11, "Hf181–Cl183": 3.99, "O165–H168": 3.77}, "angles_deg": {"O172–H177–Cl183": 135, "Hf181–Cl183–H177": 22, "Cl183–Hf181–O165": 107, "H168–O165–Hf181": 69}, "imaginary_wavenumber_per_cm": 364, "stiff_vibrations_per_cm": [2673, 3491], "bonded_neighbours_Å": {"O165": "Al154 1.90, Al150 1.93, Al128 2.03, Hf181 2.09", "H168": "O175 0.97", "O172": "Al154 1.84, Hf181 1.90", "H177": "Cl183 1.30", "Hf181": "O172 1.90, O165 2.09, Cl184 2.37, Cl185 2.39, Cl182 2.55", "Cl183": "H177 1.30, Al148 2.58"}, "bader_charges_e": {"O165": -1.61, "H168": 0.63, "O172": -1.38, "H177": 0.37, "Hf181": 2.52, "Cl183": -0.4}, "gap_eV": {"r²SCAN+rVV10": 5.14, "HSE06-D3(BJ)": 6.16}, "dipole_e_Å": -0.51, "other_bonds_since_the_reactants": "Al148–Cl183, Al149–O175, Al150–Cl182, H168–O175 and O172–Hf181 formed, and Al155–O175 parted"}, {"state": "the path's end", "is": "a minimum", "energy_eV": -2.27, "lengths_Å": {"H177–Cl183": 1.33, "Hf181–O165": 2.08, "O172–H177": 3.07, "H168–O172": 4.14, "Hf181–Cl183": 4.01, "O165–H168": 3.74}, "stiff_vibrations_per_cm": [2300, 3523], "bonded_neighbours_Å": {"O165": "Al154 1.90, Al150 1.94, Al128 2.02, Hf181 2.08", "H168": "O175 0.97", "O172": "Al154 1.82, Hf181 1.88", "H177": "Cl183 1.33", "Hf181": "O172 1.88, O165 2.08, Cl184 2.37, Cl185 2.45, Cl182 2.58", "Cl183": "H177 1.33, Al148 2.72"}, "bader_charges_e": {"O165": -1.61, "H168": 0.63, "O172": -1.37, "H177": 0.36, "Hf181": 2.53, "Cl183": -0.43}, "gap_eV": {"r²SCAN+rVV10": 5.13, "HSE06-D3(BJ)": 6.16}, "dipole_e_Å": -0.54, "other_bonds_since_the_reactants": "Al148–Cl183, Al149–O175, Al150–Cl182, H168–O175 and O172–Hf181 formed, and Al155–O175 parted"}, {"state": "the surface after the step", "is": "a minimum", "lengths_Å": {"Hf181–O165": 2.14, "H168–O172": 4.17, "O165–H168": 3.72}, "stiff_vibrations_per_cm": [3535], "bonded_neighbours_Å": {"O165": "Al154 1.88, Al150 1.93, Al128 2.01, Hf181 2.14", "H168": "O175 0.97", "O172": "Al154 1.81, Hf181 1.89", "Hf181": "O172 1.89, O165 2.14, O158 2.62, Cl184 2.39, Cl185 2.40, Cl182 2.60"}, "bader_charges_e": {"O165": -1.63, "H168": 0.64, "O172": -1.38, "Hf181": 2.54}, "gap_eV": {"r²SCAN+rVV10": 5.17, "HSE06-D3(BJ)": 6.12}, "band_edges_from_the_vacuum_eV": {"r²SCAN+rVV10": {"highest_filled": -7.51, "lowest_empty": -2.33}, "HSE06-D3(BJ)": {"highest_filled": -8.31, "lowest_empty": -2.19}}, "dipole_e_Å": -0.7, "other_bonds_since_the_reactants": "Al149–O175, Al150–Cl182, O158–Hf181, H168–O175 and O172–Hf181 formed, and Al155–O175 parted"}, {"state": "the leaving gas", "is": "a molecule of HCl", "lengths_Å": {"H177–Cl183": 1.28}, "stiff_vibrations_per_cm": [2972], "bonded_neighbours_Å": {"H177": "Cl183 1.28", "Cl183": "H177 1.28"}, "bader_charges_e": {"H177": 0.29, "Cl183": -0.29}, "homo_lumo_gap_eV": {"r²SCAN+rVV10": 7.77, "HSE06-D3(BJ)": 8.29}}]}, "structures": {"about": "Positions in Å of the reacting groups and the atoms that hold them, with the vacuum along +z. The slab is periodic in its plane, so two bonded atoms may be printed a cell apart. The minima and saddles are r²SCAN+rVV10's.", "the path's start": "Al128 2.76 10.25 15.39; Al148 -0.37 14.55 16.84; Al150 3.88 12.22 16.84; Al154 0.39 11.03 16.99; O158 2.88 13.71 17.31; O165 2.30 11.05 17.24; H168 2.47 10.47 18.00; O172 -0.49 11.53 18.45; O174 2.62 15.90 18.57; O175 2.14 7.34 18.60; H177 -0.09 11.71 19.31; Hf181 2.62 13.94 19.38; Cl182 4.40 12.02 19.08; Cl183 0.17 14.53 19.13; Cl184 1.65 12.30 20.83; Cl185 4.08 14.85 20.98", "saddle 1": "Al128 2.76 10.24 15.33; Al148 -0.38 14.59 16.84; Al150 3.83 12.08 16.85; Al154 0.59 11.06 16.94; O158 2.78 13.58 17.25; O165 2.43 10.80 17.09; H168 2.46 9.80 17.90; O172 0.62 11.89 18.57; O174 2.45 15.73 18.60; O175 2.32 8.69 18.42; H177 0.52 11.38 19.38; Hf181 2.18 13.55 19.30; Cl182 4.21 11.83 19.10; Cl183 -0.06 14.63 19.21; Cl184 1.52 12.34 21.28; Cl185 3.79 14.60 20.80", "saddle 2": "Al128 2.77 10.28 15.38; Al148 -0.37 14.57 16.83; Al150 3.84 12.12 16.83; Al154 0.65 11.02 16.92; O158 2.79 13.63 17.29; O165 2.43 10.99 17.03; H168 2.44 8.31 19.04; O172 0.43 11.79 18.56; O174 2.28 15.99 18.48; O175 2.37 7.52 18.48; H177 0.33 11.21 19.32; Hf181 2.07 13.22 19.25; Cl182 4.32 11.85 19.07; Cl183 -0.03 14.53 19.24; Cl184 1.66 11.72 21.12; Cl185 3.27 14.54 20.83", "saddle 3": "Al128 2.80 10.28 15.41; Al148 -0.38 14.56 16.75; Al150 3.86 12.23 16.81; Al154 0.51 11.06 16.90; O158 2.85 13.68 17.19; O165 2.38 11.06 17.24; H168 1.87 7.97 19.33; O172 0.29 11.69 18.62; O174 2.45 16.21 18.59; O175 2.10 7.42 18.57; H177 0.08 13.51 19.62; Hf181 2.07 11.55 19.25; Cl182 4.61 11.66 19.00; Cl183 -0.39 14.68 19.32; Cl184 1.98 9.66 20.68; Cl185 2.23 13.35 20.81", "the path's end": "Al128 2.80 10.28 15.41; Al148 -0.39 14.56 16.73; Al150 3.88 12.23 16.81; Al154 0.50 11.05 16.87; O158 2.83 13.66 17.23; O165 2.37 11.08 17.22; H168 1.86 8.03 19.33; O172 0.23 11.75 18.53; O174 2.48 16.23 18.60; O175 2.09 7.45 18.58; H177 0.54 14.37 20.11; Hf181 2.01 11.79 19.15; Cl182 4.59 11.73 19.00; Cl183 -0.45 14.94 19.42; Cl184 1.98 9.91 20.59; Cl185 2.21 13.61 20.78"}, "notes_on_the_results": {"doubts": ["The barrier counts from intermediate 2, in which a bond has already changed, and which lies 0.74 eV below the whole adsorbed gas."]}, "run_times": ["search for the step's paths with the learned potential PET-MAD and D3(BJ) (185 atoms): 16,301 s on 16 vCPUs (AMD EPYC).", "first guesses at the step's saddles with the learned potential PET-MAD and D3(BJ) (185 atoms): 655 s on 16 vCPUs (AMD EPYC).", "searches for saddles and their ends with a learned potential, and not DFT, 3 runs (185 atoms): 47 to 325 s each on one shared H100.", "turning groups about their bonds, with no energies: 4 s on 4 vCPUs (AMD EPYC).", "relaxations with a learned potential, and not DFT, 2 runs (183 to 185 atoms): 55 to 56 s each on one shared H100.", "checks of the proposed structures with the learned potential PET-MAD and D3(BJ), 2 runs (185 atoms): 51 to 1,960 s each on 8 vCPUs (AMD EPYC, Intel Xeon).", "r²SCAN+rVV10 relaxation in our DFT code, with the learned potential PET-MAD choosing the steps, 11 runs (180 to 185 atoms): 59 to 135 s each on 16 vCPUs (AMD EPYC, Intel Xeon).", "r²SCAN+rVV10 single point in our DFT code, with a search for lower electronic states, 18 runs (180 to 185 atoms): 69 to 150 s each on 16 vCPUs (AMD EPYC).", "r²SCAN+rVV10 relaxation of a molecule in our DFT code, with the learned potential PET-MAD choosing the steps, 2 runs (2 to 5 atoms): 10 to 17 s each on 8 vCPUs (AMD EPYC).", "r²SCAN+rVV10 single point of a molecule in our DFT code, with a search for lower electronic states, 2 runs (2 to 5 atoms): 13 to 31 s each on 8 vCPUs (AMD EPYC).", "r²SCAN+rVV10 search for saddles and their ends in our DFT code, with the learned potential PET-MAD choosing the steps, 3 runs (185 atoms): 996 to 4,592 s each on 16 vCPUs (AMD EPYC).", "search for the lowest product with the learned potential PET-MAD and D3(BJ) (185 atoms): 602 s on 16 vCPUs (AMD EPYC).", "rev-vdW-DF2 single point in our DFT code, with a search for lower electronic states, 2 runs (180 to 183 atoms): 44 to 88 s each on 16 vCPUs (AMD EPYC, Intel Xeon 6975P-C).", "RPBE single point in our DFT code, with a search for lower electronic states, 2 runs (180 to 183 atoms): 35 to 178 s each on 16 vCPUs (AMD EPYC, Intel Xeon).", "HSE06-D3(BJ) single point in our DFT code, with a search for lower electronic states (183 atoms): 304 s on 16 vCPUs (AMD EPYC).", "ωB97M-V single point in our DFT code, with a search for lower electronic states (183 atoms): 870 s on 16 vCPUs (AMD EPYC).", "rev-vdW-DF2 single point of a molecule in our DFT code, with a search for lower electronic states, 2 runs (2 to 5 atoms): 11 to 22 s each on 8 vCPUs (AMD EPYC).", "RPBE single point of a molecule in our DFT code, with a search for lower electronic states, 2 runs (2 to 5 atoms): 6 to 8 s each on 8 vCPUs (AMD EPYC).", "HSE06-D3(BJ) single point of a molecule in our DFT code, with a search for lower electronic states, 2 runs (2 to 5 atoms): 11 to 24 s each on 8 vCPUs (AMD EPYC).", "ωB97M-V single point of a molecule in our DFT code, with a search for lower electronic states, 2 runs (2 to 5 atoms): 28 to 49 s each on 8 vCPUs (AMD EPYC).", "HSE06-D3(BJ) single point in our DFT code, with a search for lower electronic states (180 atoms): 15 s on one H200.", "ωB97M-V single point in our DFT code, with a search for lower electronic states (180 atoms): 22 s on one H200.", "rev-vdW-DF2 single points on 7 structures in our DFT code, with a search for lower electronic states (185 atoms): 507 s on 16 vCPUs (Intel Xeon).", "RPBE single points on 7 structures in our DFT code, with a search for lower electronic states (185 atoms): 232 s on 16 vCPUs (AMD EPYC).", "HSE06-D3(BJ) single points on 7 structures in our DFT code, with a search for lower electronic states (185 atoms): 83 s on one H200.", "ωB97M-V single points on 7 structures in our DFT code, with a search for lower electronic states (185 atoms): 157 s on one H200.", "r²SCAN+rVV10 force constants by finite differences in our DFT code, 8 runs (180 to 185 atoms): 324 to 908 s each on 16 vCPUs (AMD EPYC).", "r²SCAN+rVV10 force constants by finite differences in our DFT code, 2 runs (2 to 5 atoms): 23 to 82 s each on 8 vCPUs (AMD EPYC)."]}